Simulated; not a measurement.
{"series": "Ions by the loss of Br from SnHBrₙ, in the gas", "what_changes": "the number of Br ligands, n", "about": "These values are gathered from the members' own records, and the series may have further members that aren't given here. A pair of members is compared in the methods that have both. The methods disagree on it if two put it in opposite orders, each by more than any stated margin, and it's otherwise too close to tell if one is within that margin. Signs are counted likewise. A percentage is null where the mean size is within the margin. Agreement between methods doesn't show that they're right.", "quantities": [{"quantity": "the threshold at 0 K of dissociative attachment, with the electron on what is lost, in eV", "methods_and_checks": ["A threshold is the least energy that an electron has to bring for the parts at rest, with no barrier or resonance calculated, and a negative one means that the step gives out energy. Single points in PySCF, in a triple-zeta basis with diffuse functions (quadruple zeta for CCSD(T)), on ωB97X-D3(BJ) structures, with a shared spin–orbit shift and, unless the value is vertical, zero-point energy. A member may never have been made. Each ion has the lowest form that any start reached. Other isomers weren't searched for, and may lie lower. Thresholds of attachment aren't checked against measurements."], "members": [{"member": "e⁻ + SnHBr → SnH + Br⁻", "ωB97M-V": -0.01, "PBE0-D3(BJ)": 0.08, "r²SCAN-D4": 0.06, "B2GP-PLYP-D3(BJ)": 0.1, "CCSD(T)": 0.0}, {"member": "e⁻ + SnHBr2 → SnHBr + Br⁻", "ωB97M-V": -1.36, "PBE0-D3(BJ)": -1.22, "r²SCAN-D4": -1.17, "B2GP-PLYP-D3(BJ)": -1.33, "CCSD(T)": -1.4}, {"member": "e⁻ + SnHBr3 → SnHBr2 + Br⁻", "ωB97M-V": -0.15, "PBE0-D3(BJ)": -0.14, "r²SCAN-D4": -0.22, "B2GP-PLYP-D3(BJ)": -0.09, "CCSD(T)": -0.1}], "agreement": {"margin": 0.05, "all methods": {"on_each_member's_sign": {"agree": 2, "disagree": 0, "too_close_to_tell": 1}, "on_each_pair's_order": {"agree": 3, "disagree": 0}}, "PBE0-D3(BJ) against ωB97M-V": {"on_each_member's_sign": {"agree": 2, "disagree": 0, "too_close_to_tell": 1}, "on_each_pair's_order": {"agree": 3, "disagree": 0}, "mean_difference": 0.08, "mean_absolute_difference_as_percent_of_the_mean_size": 15.8, "mean_absolute_difference_in_changes_between_members_as_percent_of_their_mean_size": 9.6}, "r²SCAN-D4 against ωB97M-V": {"on_each_member's_sign": {"agree": 2, "disagree": 0, "too_close_to_tell": 1}, "on_each_pair's_order": {"agree": 3, "disagree": 0}, "mean_difference": 0.0633, "mean_absolute_difference_as_percent_of_the_mean_size": 21.7, "mean_absolute_difference_in_changes_between_members_as_percent_of_their_mean_size": 19.3}, "B2GP-PLYP-D3(BJ) against ωB97M-V": {"on_each_member's_sign": {"agree": 2, "disagree": 0, "too_close_to_tell": 1}, "on_each_pair's_order": {"agree": 3, "disagree": 0}, "mean_difference": 0.0667, "mean_absolute_difference_as_percent_of_the_mean_size": 13.2, "mean_absolute_difference_in_changes_between_members_as_percent_of_their_mean_size": 5.9}, "CCSD(T) against ωB97M-V": {"on_each_member's_sign": {"agree": 2, "disagree": 0, "too_close_to_tell": 1}, "on_each_pair's_order": {"agree": 3, "disagree": 0}, "mean_difference": 0.00667, "mean_absolute_difference_as_percent_of_the_mean_size": 6.6, "mean_absolute_difference_in_changes_between_members_as_percent_of_their_mean_size": 6.7}}}, {"quantity": "the threshold at 0 K of dissociative ionisation, in eV", "methods_and_checks": ["A threshold is the least energy that an electron has to bring for the parts at rest, with no barrier or resonance calculated, and a negative one means that the step gives out energy. Single points in PySCF, in a triple-zeta basis with diffuse functions (quadruple zeta for CCSD(T)), on ωB97X-D3(BJ) structures, with a shared spin–orbit shift and, unless the value is vertical, zero-point energy. A member may never have been made. Each ion has the lowest form that any start reached. Other isomers weren't searched for, and may lie lower. The check that follows covers only the members that are marked as within it. On 16 measured thresholds of dissociative ionisation (of halomethanes, three hydrides and three carbonyls), ωB97M-V is off by a mean of 0.25 eV (2.1%), which passes the limit of 3% that was set beforehand, as do its trends."], "members": [{"member": "e⁻ + SnHBr → SnH⁺ + Br + 2 e⁻", "ωB97M-V": 10.5, "PBE0-D3(BJ)": 10.7, "r²SCAN-D4": 10.85, "B2GP-PLYP-D3(BJ)": 10.6, "CCSD(T)": 10.57}, {"member": "e⁻ + SnHBr2 → SnHBr⁺ + Br + 2 e⁻", "ωB97M-V": 10.8, "PBE0-D3(BJ)": 10.89, "r²SCAN-D4": 10.96, "B2GP-PLYP-D3(BJ)": 10.82, "CCSD(T)": 10.85}, {"member": "e⁻ + SnHBr3 → SnHBr2⁺ + Br + 2 e⁻", "ωB97M-V": 11.04, "PBE0-D3(BJ)": 11.09, "r²SCAN-D4": 11.16, "B2GP-PLYP-D3(BJ)": 11.07, "CCSD(T)": 11.1}], "agreement": {"margin": 0.05, "all methods": {"on_each_member's_sign": {"agree": 3, "disagree": 0}, "on_each_pair's_order": {"agree": 3, "disagree": 0}}, "PBE0-D3(BJ) against ωB97M-V": {"on_each_member's_sign": {"agree": 3, "disagree": 0}, "on_each_pair's_order": {"agree": 3, "disagree": 0}, "mean_difference": 0.113, "mean_absolute_difference_as_percent_of_the_mean_size": 1.1, "mean_absolute_difference_in_changes_between_members_as_percent_of_their_mean_size": 27.8}, "r²SCAN-D4 against ωB97M-V": {"on_each_member's_sign": {"agree": 3, "disagree": 0}, "on_each_pair's_order": {"agree": 3, "disagree": 0}, "mean_difference": 0.21, "mean_absolute_difference_as_percent_of_the_mean_size": 1.9, "mean_absolute_difference_in_changes_between_members_as_percent_of_their_mean_size": 42.6}, "B2GP-PLYP-D3(BJ) against ωB97M-V": {"on_each_member's_sign": {"agree": 3, "disagree": 0}, "on_each_pair's_order": {"agree": 3, "disagree": 0}, "mean_difference": 0.05, "mean_absolute_difference_as_percent_of_the_mean_size": 0.5, "mean_absolute_difference_in_changes_between_members_as_percent_of_their_mean_size": 14.8}, "CCSD(T) against ωB97M-V": {"on_each_member's_sign": {"agree": 3, "disagree": 0}, "on_each_pair's_order": {"agree": 3, "disagree": 0}, "mean_difference": 0.06, "mean_absolute_difference_as_percent_of_the_mean_size": 0.6, "mean_absolute_difference_in_changes_between_members_as_percent_of_their_mean_size": 3.7}}}, {"quantity": "the threshold at 0 K of dissociative attachment, with the electron on what remains, in eV", "methods_and_checks": ["A threshold is the least energy that an electron has to bring for the parts at rest, with no barrier or resonance calculated, and a negative one means that the step gives out energy. Single points in PySCF, in a triple-zeta basis with diffuse functions (quadruple zeta for CCSD(T)), on ωB97X-D3(BJ) structures, with a shared spin–orbit shift and, unless the value is vertical, zero-point energy. A member may never have been made. Each ion has the lowest form that any start reached. Other isomers weren't searched for, and may lie lower. Thresholds of attachment aren't checked against measurements."], "members": [{"member": "e⁻ + SnHBr → SnH⁻ + Br", "ωB97M-V": 2.14, "PBE0-D3(BJ)": 2.13, "r²SCAN-D4": 2.06, "B2GP-PLYP-D3(BJ)": 2.25, "CCSD(T)": 2.09}, {"member": "e⁻ + SnHBr2 → SnHBr⁻ + Br", "ωB97M-V": 0.39, "PBE0-D3(BJ)": 0.53, "r²SCAN-D4": 0.57, "B2GP-PLYP-D3(BJ)": 0.47, "CCSD(T)": 0.37}, {"member": "e⁻ + SnHBr3 → SnHBr2⁻ + Br", "ωB97M-V": -0.21, "PBE0-D3(BJ)": -0.08, "r²SCAN-D4": -0.08, "B2GP-PLYP-D3(BJ)": -0.16, "CCSD(T)": -0.18}], "agreement": {"margin": 0.05, "all methods": {"on_each_member's_sign": {"agree": 3, "disagree": 0}, "on_each_pair's_order": {"agree": 3, "disagree": 0}}, "PBE0-D3(BJ) against ωB97M-V": {"on_each_member's_sign": {"agree": 3, "disagree": 0}, "on_each_pair's_order": {"agree": 3, "disagree": 0}, "mean_difference": 0.0867, "mean_absolute_difference_as_percent_of_the_mean_size": 10.2, "mean_absolute_difference_in_changes_between_members_as_percent_of_their_mean_size": 6.4}, "r²SCAN-D4 against ωB97M-V": {"on_each_member's_sign": {"agree": 3, "disagree": 0}, "on_each_pair's_order": {"agree": 3, "disagree": 0}, "mean_difference": 0.0767, "mean_absolute_difference_as_percent_of_the_mean_size": 14.2, "mean_absolute_difference_in_changes_between_members_as_percent_of_their_mean_size": 11.1}, "B2GP-PLYP-D3(BJ) against ωB97M-V": {"on_each_member's_sign": {"agree": 3, "disagree": 0}, "on_each_pair's_order": {"agree": 3, "disagree": 0}, "mean_difference": 0.08, "mean_absolute_difference_as_percent_of_the_mean_size": 8.8, "mean_absolute_difference_in_changes_between_members_as_percent_of_their_mean_size": 2.6}, "CCSD(T) against ωB97M-V": {"on_each_member's_sign": {"agree": 3, "disagree": 0}, "on_each_pair's_order": {"agree": 3, "disagree": 0}, "mean_difference": -0.0133, "mean_absolute_difference_as_percent_of_the_mean_size": 3.6, "mean_absolute_difference_in_changes_between_members_as_percent_of_their_mean_size": 3.4}}}]}